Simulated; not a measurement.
{"material": "Ru₂P on Si(111)", "family": "metallic compounds on silicon and germanium", "design": {"semiconductor": "Si", "face": "(111)", "contact": "Ru2P"}, "name": "Ru₂P on Si(111)", "semiconductor": "Si", "semiconductor_face": "(111)", "contact": "Ru2P", "contact_structure": "relaxed from COD 9009203", "contact_space_group": "Pnma", "spin": "none, so any magnetic order is left out", "terminating_element": null, "segregated_element": null, "method": "Periodic cells of alternating semiconductor and contact, each with two interfaces and its own orientation of the contact, which takes the strain. The learned potential PET-MAD chose each cell's endings and arrangement. Our DFT code then relaxed all but the semiconductor's middle in r²SCAN (PAW, 480 eV). A barrier joins r²SCAN's Fermi level to the bulk's HSE06 band edges through the electrostatic potential in that middle, with spin–orbit coupling in the valence edge. It and the interface energy are means of the cell's two interfaces. The interface energy is against the bulk semiconductor and the strained contact, whose strain energy is the learned potential's, at the chemical potentials given, which are in the middle of any range that is left free, and against the pure element for any added atoms. That with no reservoir has each cell at the potentials that favour it least, of those that the two crystals allow. A relaxation has settled once its forces are under 0.12 eV/Å and the next step promises under 0.03 eV, or once they are under 0.35 eV/Å and two steps have gained under 0.03 eV.", "check_against_measurements": {"summary": "This method failed its comparison with measurements on such contacts. Against published barriers of 12 compound contacts on Si and Ge, half of them sputtered nitrides and most with one reading, it was 0.30 eV off (root mean square). The difference between two contacts was 0.36 eV off, which is worse than the 0.26 eV of predicting none, and had the right sign in only 7 of 18 pairs that differ by 0.2 eV or more. Three of the nitrides, including the worst miss, had an amorphous layer at the interface, which the calculation lacks, but it fails without them too. SiGe and interface energies are unchecked. So these values are this method's, and aren't known to be a real contact's.", "properties": {}}, "notes": ["every interface is clean and at 0 K; the search lets the outer 3 to 4 Å of each crystal mix, which for a reactive metal can take up most or all of the contact, as that may be only 11 Å thick", "the search is short and can miss the lowest arrangement, and the barriers have no image lowering or band bending", "the k-mesh is shifted to leave out the zone's centre, so states at a band's very edge aren't sampled; a negative barrier means that the Fermi level lies in the band, and its size is rough", "VASP supplied the band edges' small steps from the k-mesh to the true extrema, and the spin–orbit shift"], "caution": "Some of these results are doubtful; see the notes after them.", "electron_barrier_eV": 0.4, "hole_barrier_eV": 0.71, "hse06_band_gap_eV": 1.12, "interface_energy_J_per_m2": -0.08, "interface_energy_with_no_reservoir_J_per_m2": 0.49, "values_are": "means over the cells", "cells_without_a_result": 0, "barrier_standard_error_eV": 0.14, "barrier_standard_error_is": "from the 0.14 eV by which such a contact's cells usually scatter", "chemical_potentials_against_the_elements_eV": {"Si": 0.0, "Ru": -0.33, "P": -0.66}, "cells": [{"contact_face": "(100)", "contact_strains_percent": [-0.4, -4.7], "area_angstrom2": 51.3, "formula": "P16Ru43Si64", "electron_barrier_eV": 0.4, "hole_barrier_eV": 0.71, "interface_energy_J_per_m2": -0.08, "depth_of_the_deepest_atom_whose_bonding_differs_from_the_bulks_angstrom": 4.0, "k_mesh": [4, 4, 1], "largest_force_eV_per_angstrom": 0.074, "relaxation_settled": true, "thickest_mixed_layer_angstrom": 1.9, "contact_atoms": 59, "contact_atoms_over_3.6_angstrom_from_the_semiconductors": 34, "structure_from_the_learned_potential": {"lattice_angstrom": [[7.693, 0.0, 0.0], [-3.846, 6.662, 0.0], [-0.309, 0.144, 38.177]], "species": ["Ru", "Ru", "P", "P", "P", "P", "Ru", "Ru", "Ru", "Ru", "Ru", "Ru", "Ru", "Ru", "Si", "Si", "Si", "Si", "Si", "Si", "Si", "Si", "Ru", "Si", "Si", "Si", "Si", "Si", "Si", "Si", "Si", "Si", "Si", "Si", "Si", "Si", "Si", "Si", "Si", "Si", "Si", "Si", "Si", "Si", "Si", "Si", "Si", "Si", "Si", "Si", "Si", "Si", "Si", "Si", "Si", "Si", "Si", "Si", "Si", "Si", "Si", "Si", "Si", "Si", "Si", "Si", "Si", "Si", "Si", "Si", "Si", "Ru", "Ru", "Si", "Si", "Si", "Si", "Si", "Si", "Si", "Si", "Ru", "Ru", "Ru", "Ru", "Ru", "Ru", "Ru", "Ru", "P", "P", "P", "P", "Ru", "Ru", "Ru", "Ru", "Ru", "Ru", "Ru", "Ru", "P", "P", "P", "P", "Ru", "Ru", "Ru", "Ru", "Ru", "Ru", "Ru", "Ru", "P", "P", "P", "P", "Ru", "Ru", "Ru", "Ru", "Ru", "Ru"], "cartesian_positions_angstrom": [[3.879, 2.136, -15.246], [-0.026, 2.137, -15.245], [1.928, 0.844, -14.706], [5.773, 0.836, -14.677], [3.843, 4.177, -14.312], [0.016, 4.178, -14.312], [-1.918, 5.384, -13.909], [1.93, 5.402, -13.875], [1.928, 2.7, -13.354], [5.772, 2.635, -13.218], [-0.028, 0.52, -12.946], [3.878, 0.519, -12.943], [-0.032, 4.42, -11.92], [3.886, 4.425, -11.92], [-1.917, 5.975, -11.642], [5.773, 1.03, -11.532], [0.65, 2.182, -11.41], [3.209, 2.185, -11.409], [-1.92, 3.413, -10.744], [1.927, 4.44, -10.631], [3.695, 6.408, -10.533], [0.162, 6.403, -10.532], [1.931, 0.995, -9.766], [1.929, 3.412, -8.419], [5.772, 3.326, -8.346], [3.834, 6.629, -8.187], [0.024, 6.626, -8.186], [-0.012, 4.386, -7.469], [3.866, 4.39, -7.466], [5.774, 1.14, -7.47], [1.928, 1.143, -7.407], [1.923, 1.11, -5.104], [0.0, 4.442, -5.104], [5.77, 1.11, -5.104], [3.846, 4.442, -5.104], [3.846, 2.221, -4.318], [1.923, 5.552, -4.318], [0.0, 2.221, -4.318], [-1.923, 5.552, -4.318], [3.846, 2.221, -1.963], [1.923, 5.552, -1.963], [0.0, 2.221, -1.963], [-1.923, 5.552, -1.963], [-1.923, 3.331, -1.178], [-3.846, 6.662, -1.178], [1.923, 3.331, -1.178], [0.0, 6.662, -1.178], [-1.923, 3.331, 1.178], [-3.846, 6.662, 1.178], [1.923, 3.331, 1.178], [0.0, 6.662, 1.178], [0.0, 4.442, 1.963], [1.923, 1.11, 1.963], [3.846, 4.442, 1.963], [5.77, 1.11, 1.963], [0.0, 4.442, 4.318], [1.923, 1.11, 4.318], [3.846, 4.442, 4.318], [5.77, 1.11, 4.318], [1.923, 5.552, 5.104], [3.846, 2.221, 5.104], [-1.923, 5.552, 5.104], [0.0, 2.221, 5.104], [-1.919, 5.604, 7.459], [1.928, 5.604, 7.459], [0.172, 2.197, 7.468], [4.018, 2.197, 7.468], [-1.753, 3.362, 8.134], [2.094, 3.362, 8.135], [-0.019, 6.65, 8.319], [-3.866, 6.65, 8.319], [-0.376, 2.202, 10.067], [3.471, 2.202, 10.067], [5.423, 3.621, 10.448], [1.577, 3.621, 10.448], [3.56, 6.42, 10.67], [-0.286, 6.42, 10.67], [1.615, 1.313, 11.445], [5.462, 1.312, 11.444], [-0.322, 3.998, 11.813], [3.525, 3.998, 11.813], [-2.213, 5.584, 11.886], [1.634, 5.584, 11.886], [-0.306, 1.029, 12.866], [3.541, 1.029, 12.866], [1.612, 3.095, 13.03], [5.458, 3.094, 13.029], [-0.298, 4.886, 13.994], [3.548, 4.886, 13.994], [-2.221, 6.025, 14.347], [1.626, 6.025, 14.348], [3.54, 2.689, 14.602], [-0.307, 2.689, 14.602], [1.618, 1.43, 15.131], [5.464, 1.429, 15.132], [1.619, 4.256, 15.891], [-2.227, 4.256, 15.89], [3.543, 6.28, 16.318], [-0.307, 6.28, 16.318], [3.54, 2.383, 16.895], [-0.307, 2.383, 16.895], [5.463, 1.091, 17.438], [1.617, 1.086, 17.436], [3.542, 4.45, 17.682], [-0.301, 4.45, 17.683], [1.62, 5.653, 18.232], [-2.227, 5.648, 18.235], [1.617, 2.855, 18.901], [5.464, 2.852, 18.911], [-0.304, 0.842, 19.16], [3.537, 0.842, 19.16], [3.54, 4.713, 19.994], [-0.299, 4.713, 19.995], [1.621, 5.885, 20.544], [-2.226, 5.903, 20.542], [3.55, 2.583, 20.647], [-0.314, 2.583, 20.647], [5.465, 1.325, 21.196], [1.619, 1.349, 21.198], [1.619, 4.149, 22.016], [-2.227, 4.122, 21.943], [3.536, 6.142, 22.391], [-0.298, 6.141, 22.39]]}, "structure_relaxed_in_r2scan": {"lattice_angstrom": [[7.693, 0.0, 0.0], [-3.846, 6.662, 0.0], [-0.29, 0.125, 38.23]], "species": ["Ru", "Ru", "P", "P", "P", "P", "Ru", "Ru", "Ru", "Ru", "Ru", "Ru", "Ru", "Ru", "Si", "Si", "Si", "Si", "Si", "Si", "Si", "Si", "Ru", "Si", "Si", "Si", "Si", "Si", "Si", "Si", "Si", "Si", "Si", "Si", "Si", "Si", "Si", "Si", "Si", "Si", "Si", "Si", "Si", "Si", "Si", "Si", "Si", "Si", "Si", "Si", "Si", "Si", "Si", "Si", "Si", "Si", "Si", "Si", "Si", "Si", "Si", "Si", "Si", "Si", "Si", "Si", "Si", "Si", "Si", "Si", "Si", "Ru", "Ru", "Si", "Si", "Si", "Si", "Si", "Si", "Si", "Si", "Ru", "Ru", "Ru", "Ru", "Ru", "Ru", "Ru", "Ru", "P", "P", "P", "P", "Ru", "Ru", "Ru", "Ru", "Ru", "Ru", "Ru", "Ru", "P", "P", "P", "P", "Ru", "Ru", "Ru", "Ru", "Ru", "Ru", "Ru", "Ru", "P", "P", "P", "P", "Ru", "Ru", "Ru", "Ru", "Ru", "Ru"], "cartesian_positions_angstrom": [[3.867, 2.153, -15.288], [-0.027, 2.156, -15.294], [1.917, 0.861, -14.719], [5.773, 0.826, -14.719], [3.847, 4.19, -14.31], [0.002, 4.19, -14.313], [-1.926, 5.419, -13.902], [1.917, 5.404, -13.888], [1.932, 2.696, -13.352], [5.778, 2.641, -13.3], [-0.041, 0.524, -12.883], [3.894, 0.537, -12.92], [-0.022, 4.401, -11.923], [3.892, 4.395, -11.92], [-1.918, 5.958, -11.604], [5.765, 1.09, -11.535], [0.667, 2.194, -11.381], [3.203, 2.19, -11.381], [-1.915, 3.407, -10.741], [1.934, 4.515, -10.57], [3.676, 6.364, -10.534], [0.185, 6.379, -10.539], [1.938, 1.013, -9.736], [1.931, 3.351, -8.461], [5.779, 3.341, -8.342], [3.832, 6.616, -8.189], [0.039, 6.614, -8.185], [0.021, 4.371, -7.471], [3.845, 4.369, -7.468], [5.779, 1.144, -7.474], [1.941, 1.063, -7.399], [1.923, 1.11, -5.104], [0.0, 4.442, -5.104], [5.77, 1.11, -5.104], [3.846, 4.442, -5.104], [3.846, 2.221, -4.318], [1.923, 5.552, -4.318], [0.0, 2.221, -4.318], [-1.923, 5.552, -4.318], [3.846, 2.221, -1.963], [1.923, 5.552, -1.963], [0.0, 2.221, -1.963], [-1.923, 5.552, -1.963], [-1.923, 3.331, -1.178], [-3.846, 6.662, -1.178], [1.923, 3.331, -1.178], [0.0, 6.662, -1.178], [-1.923, 3.331, 1.178], [-3.846, 6.662, 1.178], [1.923, 3.331, 1.178], [0.0, 6.662, 1.178], [0.0, 4.442, 1.963], [1.923, 1.11, 1.963], [3.846, 4.442, 1.963], [5.77, 1.11, 1.963], [0.0, 4.442, 4.318], [1.923, 1.11, 4.318], [3.846, 4.442, 4.318], [5.77, 1.11, 4.318], [1.923, 5.552, 5.104], [3.846, 2.221, 5.104], [-1.923, 5.552, 5.104], [0.0, 2.221, 5.104], [-1.918, 5.649, 7.467], [1.929, 5.649, 7.467], [0.171, 2.266, 7.452], [4.018, 2.265, 7.452], [-1.753, 3.407, 8.136], [2.093, 3.407, 8.136], [-0.021, 6.721, 8.322], [-3.868, 6.722, 8.322], [-0.396, 2.216, 10.081], [3.451, 2.216, 10.081], [5.422, 3.647, 10.444], [1.575, 3.647, 10.444], [3.56, 6.433, 10.666], [-0.286, 6.433, 10.666], [1.603, 1.335, 11.464], [5.449, 1.335, 11.464], [-0.321, 4.006, 11.821], [3.525, 4.007, 11.821], [-2.2, 5.6, 11.858], [1.646, 5.6, 11.859], [-0.306, 0.994, 12.91], [3.539, 0.993, 12.91], [1.605, 3.083, 13.043], [5.45, 3.082, 13.042], [-0.318, 4.863, 14.03], [3.53, 4.862, 14.031], [-2.233, 6.027, 14.346], [1.613, 6.025, 14.345], [3.535, 2.664, 14.616], [-0.314, 2.664, 14.616], [1.611, 1.412, 15.199], [5.458, 1.41, 15.2], [1.609, 4.249, 15.9], [-2.238, 4.248, 15.905], [3.547, 6.259, 16.356], [-0.304, 6.261, 16.358], [3.539, 2.359, 16.914], [-0.307, 2.361, 16.916], [5.463, 1.095, 17.491], [1.617, 1.094, 17.49], [3.541, 4.434, 17.714], [-0.302, 4.436, 17.714], [1.618, 5.638, 18.267], [-2.229, 5.638, 18.27], [1.617, 2.868, 18.923], [5.465, 2.864, 18.928], [-0.298, 0.828, 19.179], [3.545, 0.827, 19.183], [3.55, 4.715, 20.016], [-0.291, 4.715, 20.019], [1.628, 5.879, 20.585], [-2.22, 5.889, 20.588], [3.552, 2.572, 20.669], [-0.3, 2.572, 20.668], [5.471, 1.338, 21.222], [1.624, 1.346, 21.24], [1.624, 4.144, 22.059], [-2.225, 4.118, 22.003], [3.552, 6.189, 22.507], [-0.286, 6.177, 22.496]]}}], "notes_on_the_results": {"notes": ["in its cell the two crystals have mixed, so the interface isn't abrupt: the barrier there is that of the mixed layer found, and not of the contact's own crystal and face, and the interface energy includes the heat of that reaction, as far as this thin cell and short search let it go", "the search could add or remove atoms at the chemical potentials given, as if from a reservoir, and the interface energy includes what that gained; had the two crystals been their only source, with pure elements left over, the same cells would give 0.49 J/m², or less if those elements reacted in turn"]}, "run_times": ["structure search with the learned potential PET-MAD, 2 runs (123 to 168 atoms): 499 to 695 s each on 16 vCPUs (Intel Xeon).", "r²SCAN relaxation in our DFT code (123 atoms): 199 s on 16 vCPUs (Intel Xeon).", "r²SCAN single point in our DFT code (123 atoms): 315 s on 16 vCPUs (AMD EPYC)."]}